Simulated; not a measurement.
{"formula": "Sr4Ta2O9", "space_group": "P6_3/m", "property": "point defect", "of": {"defect": "O vacancy", "site": ["O", "12i", 0.0823, 0.3506, 0.6029]}, "method": {"name": "r²SCAN supercell at one k-point, searched from several starting structures in PBEsol, corrected for its size, and set against HSE06's band edges", "program": "VASP 6.6.1, with our DFT code for the band edges and the permittivity, and pydefect 0.10.1 for the correction", "known_error": "Seven anion vacancies' levels were 0.6 eV from measured ones on average; formation energies were 0.5 eV off for Schottky and Frenkel pairs, nearly all in halides, and a like calculation of neutral oxygen vacancies was 0.8 eV off."}, "notes": ["Charges from +2 to −2 were calculated, in a supercell of 90 atoms whose images lie 10.2 Å apart. There, at one mean-value k-point, away from Γ, VASP relaxed eleven defect structures with PBEsol, and then, with r²SCAN, the best at each charge that the defect held. A relaxation stops, often at its first step in the second functional, once it is predicted to gain under 4 meV more in the first or 8 meV in the second, and that gain is counted. One that runs out of steps may have up to 50 meV left. The size correction (after Kumagai and Oba) uses a static permittivity of 15 to 24 by axis. Of two sites it is on the one that is lowest at a charge of +2, by 0.11 eV in PBEsol. Its other charges were started only there, and on another site its levels may differ.", "The remaining notes are on the crystal's structure and ground state.", "In a wide-gap oxide of Ti, V, Nb, Ta, Mo or W, the gap in r²SCAN is typically 0 to 15% below the measured edge of absorption, by our tests."], "caution": "Some of these results are doubtful; see the notes after them.", "values": {"host_band_gap_eV": 5.89, "stable_charges": [2, 1, 0, -1, -2], "transition_levels": [{"charges": "+2/+1", "above_valence_band_eV": 3.31, "below_conduction_band_eV": 2.58}, {"charges": "+1/0", "above_valence_band_eV": 3.96, "below_conduction_band_eV": 1.92}, {"charges": "0/-1", "above_valence_band_eV": 5.32, "below_conduction_band_eV": 0.57}, {"charges": "-1/-2", "above_valence_band_eV": 5.63, "below_conduction_band_eV": 0.25}], "formation_energy_with_fermi_level_at_valence_band_top_eV": {"+2": -5.83, "+1": -2.52, "0": 1.45, "-1": 6.76, "-2": 12.4}, "formation_energy_with_fermi_level_in_mid_gap_eV": 0.06, "growth_for_these_energies": {"favours_the_defect": "most", "chemical_potentials_from_elements_at_0_K_eV": {"O": -4.96}, "in_equilibrium_with": ["elemental Ta", "solid Sr₆Ta₂O₁₁ (structure by analogy)", "solid Sr₅Ta₄O₁₅ from the Materials Project"]}, "opposite_growth": {"chemical_potentials_from_elements_at_0_K_eV": {"O": -1.1}, "in_equilibrium_with": ["O₂ gas at 1000 K and 1 bar"], "adds_to_formation_energy_eV": 3.86}, "unpaired_electrons": {"+2": 0, "+1": 1, "0": 0, "-1": 1, "-2": 0}, "capture_of_a_carrier": {"charge_before": 1, "captures": "hole", "zero_phonon_line_eV": 3.31, "relaxation_energy_eV": 1.44, "mean_phonon_energy_meV": 44, "huang_rhys_factor": 32.9, "classical_barrier_to_nonradiative_capture_eV": 0.6, "emission_peak_if_radiative_eV": 1.86, "emission_width_at_300_K_eV": 0.71}}, "structure": {"cell": {"a": 5.885, "c": 15.69}, "sites": [["Sr", "2a", 0, 0, 0.25], ["Sr", "2b", 0, 0, 0], ["Sr", "4f", "1/3", "2/3", 0.1375], ["Ta", "4f", "1/3", "2/3", 0.6548], ["O", "6h", 0.4495, 0.04, 0.25], ["O", "12i", 0.0823, 0.3506, 0.6029]], "relaxed_in": "r²SCAN", "starting_structure": "a calculated one from the Alexandria database"}, "ground_state": {"method": "r²SCAN", "program": "our DFT code", "energy_above_hull_meV_per_atom": 7, "magnetic_order": "none"}, "notes_on_the_results": {"notes": ["Aligned by the mean electrostatic potential, HSE06's valence-band top lies 0.75 eV below r²SCAN's, and its conduction-band bottom 0.26 eV above r²SCAN's, whose gap is 4.88 eV with the supercell's settings. These values leave out spin–orbit coupling, which narrows the ground state's gap by 0.03 eV. Unless it is said below, a deep level stays put while those edges move, so its depth changes by that edge's shift.", "At a charge of +2, its nearest Ta (at first 1.89 Å away) moves about 0.3 Å outwards. At a charge of +1, with one unpaired electron and 57% of the atoms' spin on one Ta, its nearest Ta (at first 1.89 Å away) moves about 0.1 Å outwards. At a charge of 0, one O atom nearby moves 1.0 Å, and then has 1 Ta at 1.86 Å and 1 Sr at 2.46 Å. At a charge of −1, with one unpaired electron and 75% of the atoms' spin on two Ta, one O atom nearby moves 1.0 Å, and then has 1 Ta at 1.87 Å and 1 Sr at 2.47 Å. At a charge of −2, its nearest Ta (at first 1.89 Å away) moves about 0.1 Å outwards.", "At a charge of +1 the defect can capture a hole from the valence-band top, which frees 3.31 eV. The atoms then move, by 6.6 amu^½ Å in mass-weighted distance, and give 1.44 eV to phonons, so the emission peaks at 1.86 eV. Of that relaxation, 0.24 eV is the correction for the cell's size, mostly for the ions' polarisation beyond it. The motion and its forces are only those within the cell. By the forces that set off that motion, the phonons' mean energy is 44 meV, and so the Huang–Rhys factor is 33. That makes the band 0.59 eV wide at half its height in the cold, and 0.71 eV at 300 K. The two states' parabolas cross 0.60 eV up, which is the classical barrier to capture without light. Any error in HSE06's gap passes into these energies. Stiff modes rule the phonons' mean energy, so the Huang–Rhys factor is a lower bound. The hole is taken from its band's edge, though by this method it first traps itself in this crystal, by 0.87 eV, which would lower the zero-phonon line by as much. In our tests in GaN, this method's emission peaks were 0.15 to 0.9 eV too low.", "That near the conduction-band bottom, and at so high a charge, (−1/−2) may not lie in the gap at all, given the error of the correction for the cell's size.", "O₂ is taken as no richer than at 1000 K and 1 bar, and all else is at 0 K. With the Fermi level less than 2.91 eV above the valence-band top its energy is below zero, so it would form until it had pushed the Fermi level back.", "The level (−1/−2) lies inside r²SCAN's own conduction band, and would leave the gap if it moved with that edge to HSE06's. By this method, the last electron at a charge of −1 and −2 is bound hardly more deeply, if at all, than one that traps itself in the perfect crystal, which gains 0.85 eV with its self-interaction avoided. So it may belong or pass to the host, and those charges may not be stable. Only the nearest neighbours are listed, so longer bonds may be left out. In such a compound of Ta, HSE06's gap may be too wide as well as too narrow, and the levels' depths err with it. The edges' error also passes into the formation energies of charged states, and of those with a shallow or localised carrier.", "The remaining notes are on the crystal's structure and ground state.", "The crystal lies 7 meV per atom above another structure of this formula, one from Alexandria in space group P2_1/c."]}, "run_times": {"this_property": ["Our DFT code, HSE06 single point with band energies (30 atoms, 32 k-points, bands at 2 k-points): 2.7 min on 16 vCPUs (AMD EPYC).", "Our DFT code, r²SCAN single point with band energies (30 atoms, 50 k-points, bands at 4 k-points): 17 s on 4 vCPUs (AMD EPYC).", "Our DFT code, r²SCAN DFPT Γ-point phonons, permittivity and Born charges with their ground state (30 atoms, 32 k-points, further k-points of its own for the field's response): 62 s on 16 vCPUs (AMD EPYC).", "pydefect, finite-size charge corrections, 16 runs: 2 to 3 s each on 4 vCPUs, summing to 42 s.", "Its runs, timed or not, include those on the perfect crystal, and any on an element, but not those behind its hull of competing phases."]}}